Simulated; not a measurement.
{"formula": "Mg3ZnO4", "space_group": "P-43m", "property": "point defect", "of": {"defect": "N on O's site"}, "method": {"name": "HSE06 supercell at one k-point, with the atoms held where r²SCAN left them after a search in PBEsol, and corrected for its size, with a higher spin's energy counted from its closed shell's by a second code", "program": "VASP 6.6.1, with our DFT code for the band gap and the permittivities, our DFT code for the energy of a higher spin against its closed shell, and pydefect 0.10.1 for the correction", "known_error": "Only two deep acceptors' levels were checked, which were 0.06 and 0.13 eV deeper than measured. None of those checks against measurement had a state whose energy was counted from its closed shell's by a second code, as one is here."}, "notes": ["The remaining notes are on the crystal's structure and ground state.", "The gap in r²SCAN is typically 20 to 30% too narrow, by our tests."], "caution": "Some of these results are doubtful; see the notes after them.", "values": {"host_band_gap_eV": 4.45, "stable_charges": null, "transition_levels": [{"charges": "+3/+2", "above_valence_band_eV": null, "below_conduction_band_eV": null}, {"charges": "+2/+1", "above_valence_band_eV": null, "below_conduction_band_eV": null}, {"charges": "+1/0", "above_valence_band_eV": null, "below_conduction_band_eV": null}, {"charges": "0/-1", "above_valence_band_eV": 2.82, "below_conduction_band_eV": 1.63}]}, "structure": {"cell": {"a": 4.557}, "sites": [["Mg", "3c", 0, 0.5, 0.5], ["Zn", "1a", 0, 0, 0], ["O", "4e", 0.2518, 0.2518, 0.2518]], "relaxed_in": "r²SCAN", "starting_structure": "a calculated one from the Alexandria database"}, "ground_state": {"method": "r²SCAN", "program": "our DFT code", "energy_above_hull_meV_per_atom": 107, "magnetic_order": "none"}, "notes_on_the_results": {"notes": ["Charges from +3 to −1 were calculated, in a supercell of 72 atoms whose images lie 10.2 Å apart. There, at one mean-value k-point, away from Γ, VASP relaxed 18 defect structures with PBEsol, and then, with r²SCAN, the best at each charge that the defect held. A relaxation stops, often at its first step in the second functional, once it is predicted to gain under 4 meV more in the first or 8 meV in the second, and that gain is counted. One that runs out of steps may have up to 50 meV left. The size correction (after Kumagai and Oba) uses a static permittivity of 6.3.", "VASP then ran HSE06 on five of the defect's structures and on the perfect cell, with the atoms held. Those are the states that were stable in r²SCAN or might become so, and the hybrid hasn't tested any other charge. The valence-band top is the perfect cell's highest level, moved by r²SCAN's step from its k-point to the true top, and the gap of 4.5 eV is HSE06's by our DFT code.", "The level (0/−1) lies 2.82 eV above the valence-band top and 1.63 eV below the conduction-band bottom.", "At a charge of −1, it has 1 Zn at 1.90 Å and 3 Mg at 1.97 Å, where O had 3 Mg at 1.97 Å and 1 Zn at 1.99 Å. At a charge of 0, with one unpaired electron and 80% of the atoms' spin on one N, it has 1 Zn at 1.94 Å and 3 Mg at 2.05 to 2.08 Å, where O had 3 Mg at 1.97 Å and 1 Zn at 1.99 Å. At a charge of +1, with two unpaired electrons and 69% of the atoms' spin on one N, it has 1 Zn at 2.01 Å and 3 Mg at 2.12 to 2.21 Å, where O had 3 Mg at 1.97 Å and 1 Zn at 1.99 Å. At a charge of +2, with one unpaired electron and 70% of the atoms' spin on one N, it has 1 O at 1.43 Å and 3 Mg at 2.03 to 2.16 Å, where O had 3 Mg at 1.97 Å and 1 Zn at 1.99 Å (of which 1 Zn is now 3.40 Å away), and lies 1.0 Å off the site, and one O atom has moved 0.9 Å towards the defect's site. At a charge of +3, with two unpaired electrons and 60% of the atoms' spin on one N, it has 1 O at 1.30 Å and 1 Mg at 2.17 Å, where O had 3 Mg at 1.97 Å and 1 Zn at 1.99 Å (of which 2 Mg are now 2.32 Å away and 1 Zn is now 3.63 Å away), and lies 1.2 Å off the site, and one O atom has moved 0.8 Å towards the defect's site.", "Where a closed shell's last filled and first empty orbitals lay close in energy and were at least partly localised, our DFT code relaxed it in r²SCAN both without spin and as a triplet. For the charge of +3, where they lay 0.01 eV apart, the triplet was then relaxed in VASP too, and there it lies 0.91 eV lower than the closed shell, and so takes its place. Our DFT code then ran HSE06 on both spins, each held at its own structure in r²SCAN. The higher spin's energy is VASP's for the closed shell plus our DFT code's difference, and its atoms' spins are our DFT code's, by Hirshfeld's partition. In HSE06 the triplet at +3 is 1.24 eV lower than the closed shell, and takes its place. No state with opposed spins and no net moment was sought.", "At a charge of +3, HSE06 leaves a force of 1.0 eV/Å, net of any in the perfect cell, on an atom, so that state might gain up to some tenths of an eV by relaxing.", "Each charge's spin was chosen at a k-point that splits degenerate levels, and in PBEsol unless another came close there or a triplet was run as above, so a higher one may be the true one. Only the nearest neighbours are listed, so longer bonds may be left out.", "The charge +1 came out stable by no more than this method's error, so it may not be stable at all. In the study in r²SCAN, the last hole at a charge of +3 and +2 is bound hardly more deeply, if at all, than one that traps itself in the perfect crystal, which gains 0.42 eV with its self-interaction avoided. So it may belong or pass to the host, and those charges may not be stable. HSE06 often makes so wide a gap too narrow, by a few tenths of an eV or, in the widest, by over 2 eV, so levels may lie further from one edge or both than is given, and one just inside the true gap may be missed.", "At one or more charges, the potentials at the distant atoms, on which the correction for the supercell's size is aligned, disagree among themselves. So that correction is unusually uncertain there, and the values that it's likeliest to spoil aren't given.", "With two or more holes, this defect may have a lower structure than the search found, since the atoms around it can then bond or move in more ways than were tried. So the values that this is likeliest to change aren't given, and the others are for the structures that were found.", "The remaining notes are on the crystal's structure and ground state.", "Another structure of this formula, one from the Materials Project in space group Pm-3m, lies 85 meV per atom below the crystal."]}, "run_times": {"this_property": ["Our DFT code, r²SCAN single point (8 atoms, 5×5×5 k-mesh): 5 s on 4 vCPUs (AMD EPYC).", "Our DFT code, HSE06 single point with band energies (8 atoms, 54 k-points, bands at 1 k-point): 9 s on 16 vCPUs (AMD EPYC).", "Our DFT code, r²SCAN single point with band energies (8 atoms, 256 k-points, bands at 4 k-points): 7 s on 4 vCPUs (AMD EPYC).", "Our DFT code, r²SCAN DFPT Γ-point phonons, permittivity and Born charges with their ground state (8 atoms, 5×5×5 k-mesh, further k-points of its own for the field's response): 24 s on 4 vCPUs (AMD EPYC).", "pydefect, finite-size charge corrections, 27 runs: 2 to 5 s each on 4 vCPUs (AMD EPYC), summing to 68 s.", "Our DFT code, r²SCAN relaxation of a supercell's atoms, to compare its spins, 2 runs (72 atoms, 1 k-point): 48 s (2 steps) and 2.7 min (spin-polarised, 5 steps) on 4 vCPUs (Intel Xeon).", "Our DFT code, HSE06 single point of a supercell, to compare its spins, 2 runs (72 atoms, 1 k-point): 2.7 min and 3.8 min (spin-polarised) on 4 vCPUs (Intel Xeon).", "Its runs, timed or not, include those on the perfect crystal, and the semilocal search for the defect's structures."]}}